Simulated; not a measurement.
{"material": "amorphous Dy₀.₉Hf₀.₁O₁.₅₅ on GaP", "family": "amorphous insulators on silicon, germanium and other cubic channels", "design": {"channel": "GaP", "host": "Dy", "guest": "Hf", "share": 0.1, "nitrogen": 0}, "what": "one periodic stack of amorphous Dy₀.₉Hf₀.₁O₁.₅₅ and GaP(001), with two interfaces", "formula": "Dy40Ga48Hf4O80P40", "method": "A stack is periodic, with two abrupt interfaces on GaP(001), and has no native oxide, interlayer, hydrogen or fixed charge. Both of the channel's faces end in Ga. The insulator has just enough extra anions to take the electrons of the faces' cut bonds. The insulator was melted and quenched between the faces by the learned potential PET-MAD, with every mass set to 25 u, under restraints that keep the channel whole, its back bonds free of anions, the anions apart and the film unpolarised. Then r²SCAN relaxed it for up to about eight steps at one k-point, with the channel's inner planes held, and lined up the two sides by the potentials at their atoms. The insulator's edges are medians over 6 cells of the glass alone, which PET-MAD quenched and r²SCAN relaxed. They are from PBE0 with 1/ε∞ of exact exchange, in one snapshot of PET-MAD's zero-point and 300 K vibrations. The channel's edges are HSE06's at r²SCAN's lattice, with the valence edge raised as spin–orbit coupling raises r²SCAN's. The code is our DFT code, but for the channel's lattice and spin–orbit shift and the glass's ε∞, which are VASP's.", "check_against_measurements": {"summary": "This method failed its check, against internal photoemission from one group on 12 channels and photoemission from seven groups on silicon. Between channels, a change in the insulator's conduction edge over the channel's valence edge was 0.68 eV off (root mean square), where 0.5 was allowed and predicting no change gives 0.70. A change of insulator was 0.69 eV off for electrons, against 0.64, and 0.87 for holes, against 0.92. Without silica, both were about twice as far off as predicting no change. Against internal photoemission, the conduction edges of insulators other than silica lay 0.5 eV too low on silicon, on average, and 0.5 eV too high on germanium. Barriers for holes were 0.7 eV too high on average, and Al₂O₃'s and HfO₂'s on silicon 0.9 to 2.3 eV too high. Nine of the alloy channels weren't compared, SiGe among them. The channel's gap, which the barrier for electrons subtracts, is unchecked, as are the density, the permittivity and the bonds.", "properties": {}}, "known_limit": "Where our DFT code holds a lanthanide's 4f shell in the core, it uses pslibrary's PAW files with an added f projector. That projector was set by agreement with VASP, so a repeat in VASP isn't wholly independent.", "caveats": ["The potential feels no long-range field, and it sets where the ions near the interface end up, and so the interface's dipole. Melting eight pairs again in r²SCAN moved their mean barriers by up to 0.7 eV, and the standard errors leave that out.", "A stack has a gap if r²SCAN gives it over 0.3 eV at its one k-point. The others are averaged in, and the mean is unsound if they are the majority.", "The learned potential treated Dy as Y. DFT has Dy with its 4f shell in the core, so the edges leave out any 4f levels.", "By our own rule, a cell is partly crystallised if its cations' strongest Bragg peak is over half a perfect crystal's. Glassy ones have 0.15 to 0.4 of it, and some lie between.", "The hybrid's gaps of these glasses can miss those of real films by about 2 eV either way. Silica's is 9.9 eV against a measured 8.9 (Afanas'ev and Stesmans, 2000)."], "this_stack": {"electron_barrier_ev": 1.074, "hole_barrier_ev": 2.218, "r2scan_gap_at_one_k_point_ev": 2.426}, "mean_of_all_stacks": {"electron_barrier_ev": 1.141, "hole_barrier_ev": 2.152, "percent_with_a_gap": 100.0}, "partly_crystallised": false, "strongest_bragg_peak_of_the_cations": 0.475, "mean_atom_of_the_channel_faces": {"bonds_to_insulator_anions": 2.0, "bonds_to_insulator_cations": 0.0, "bonds_along_the_face": 0.0, "share_with_under_four_bonds": 0.0}, "largest_force_left_ev_angstrom": 0.117, "quench_ps": 13.8, "structure_from_learned_potential": {"lattice_angstrom": [[10.9, 0.0, 0.0], [0.0, 10.9, 0.0], [0.0, 0.0, 31.329]], "sites_fractional": [["Ga", 0.9982, 0.9908, 0.4296], ["Ga", 0.274, 0.2661, 0.4396], ["Ga", 0.0037, 0.5168, 0.439], ["Ga", 0.2223, 0.7374, 0.44], ["Ga", 0.5307, 0.0163, 0.4361], ["Ga", 0.7537, 0.2318, 0.4278], ["Ga", 0.499, 0.4794, 0.4321], ["Ga", 0.7748, 0.7797, 0.4408], ["P", 0.123, 0.3731, 0.3972], ["P", 0.3776, 0.1227, 0.3949], ["P", 0.1295, 0.8682, 0.3903], ["P", 0.3781, 0.629, 0.3963], ["P", 0.6347, 0.3729, 0.3895], ["P", 0.8821, 0.1179, 0.386], ["P", 0.6336, 0.8751, 0.3929], ["P", 0.8715, 0.6293, 0.3952], ["Ga", 0.0059, 0.2539, 0.348], ["Ga", 0.2537, 0.001, 0.349], ["Ga", 0.9985, 0.7478, 0.3481], ["Ga", 0.2495, 0.5003, 0.3509], ["Ga", 0.499, 0.2482, 0.3485], ["Ga", 0.7495, 0.9972, 0.346], ["Ga", 0.5012, 0.7506, 0.3496], ["Ga", 0.7536, 0.5044, 0.3479], ["P", 0.125, 0.125, 0.3044], ["P", 0.375, 0.375, 0.3044], ["P", 0.125, 0.625, 0.3044], ["P", 0.375, 0.875, 0.3044], ["P", 0.625, 0.125, 0.3044], ["P", 0.875, 0.375, 0.3044], ["P", 0.625, 0.625, 0.3044], ["P", 0.875, 0.875, 0.3044], ["Ga", 0.0, 0.0, 0.2609], ["Ga", 0.25, 0.25, 0.2609], ["Ga", 0.0, 0.5, 0.2609], ["Ga", 0.25, 0.75, 0.2609], ["Ga", 0.5, 0.0, 0.2609], ["Ga", 0.75, 0.25, 0.2609], ["Ga", 0.5, 0.5, 0.2609], ["Ga", 0.75, 0.75, 0.2609], ["P", 0.125, 0.375, 0.2174], ["P", 0.375, 0.125, 0.2174], ["P", 0.125, 0.875, 0.2174], ["P", 0.375, 0.625, 0.2174], ["P", 0.625, 0.375, 0.2174], ["P", 0.875, 0.125, 0.2174], ["P", 0.625, 0.875, 0.2174], ["P", 0.875, 0.625, 0.2174], ["Ga", 0.0, 0.25, 0.174], ["Ga", 0.25, 0.0, 0.174], ["Ga", 0.0, 0.75, 0.174], ["Ga", 0.25, 0.5, 0.174], ["Ga", 0.5, 0.25, 0.174], ["Ga", 0.75, 0.0, 0.174], ["Ga", 0.5, 0.75, 0.174], ["Ga", 0.75, 0.5, 0.174], ["P", 0.125, 0.125, 0.1305], ["P", 0.375, 0.375, 0.1305], ["P", 0.125, 0.625, 0.1305], ["P", 0.375, 0.875, 0.1305], ["P", 0.625, 0.125, 0.1305], ["P", 0.875, 0.375, 0.1305], ["P", 0.625, 0.625, 0.1305], ["P", 0.875, 0.875, 0.1305], ["Ga", 0.9979, 0.0026, 0.0852], ["Ga", 0.2556, 0.2437, 0.0864], ["Ga", 0.9998, 0.4996, 0.0884], ["Ga", 0.2474, 0.7531, 0.0858], ["Ga", 0.5065, 0.9948, 0.0848], ["Ga", 0.7515, 0.2478, 0.087], ["Ga", 0.4991, 0.4999, 0.0871], ["Ga", 0.746, 0.7538, 0.085], ["P", 0.1327, 0.3773, 0.046], ["P", 0.3742, 0.1108, 0.0407], ["P", 0.1163, 0.8755, 0.0402], ["P", 0.3811, 0.6293, 0.0439], ["P", 0.6138, 0.3615, 0.0434], ["P", 0.8793, 0.135, 0.0403], ["P", 0.6314, 0.8787, 0.0345], ["P", 0.8659, 0.6161, 0.0457], ["Ga", 0.9959, 0.2834, 0.0004], ["Ga", 0.264, 0.9714, 0.995], ["Ga", 0.0047, 0.7229, 0.0028], ["Ga", 0.24, 0.5154, 0.0038], ["Ga", 0.513, 0.2176, 0.9976], ["Ga", 0.7536, 0.028, 0.9911], ["Ga", 0.4783, 0.7644, 0.9943], ["Ga", 0.7496, 0.4733, 0.0036], ["O", 0.2774, 0.8033, 0.4902], ["Dy", 0.9655, 0.7449, 0.6218], ["O", 0.8361, 0.5066, 0.8615], ["O", 0.0954, 0.3609, 0.5648], ["O", 0.241, 0.0606, 0.9463], ["Hf", 0.3848, 0.4746, 0.8303], ["Dy", 0.467, 0.7249, 0.4958], ["O", 0.7478, 0.21, 0.8724], ["O", 0.4539, 0.2834, 0.9463], ["O", 0.1297, 0.6271, 0.9799], ["Dy", 0.9136, 0.3183, 0.7435], ["Dy", 0.6196, 0.4332, 0.7257], ["Hf", 0.7925, 0.6544, 0.8211], ["O", 0.5208, 0.9951, 0.6844], ["O", 0.0055, 0.3442, 0.8097], ["Dy", 0.1574, 0.1856, 0.811], ["Dy", 0.7183, 0.3666, 0.8307], ["O", 0.9497, 0.4803, 0.4948], ["Dy", 0.1791, 0.7901, 0.7968], ["O", 0.0745, 0.1734, 0.7431], ["Dy", 0.4264, 0.006, 0.8084], ["O", 0.3396, 0.1699, 0.7805], ["O", 0.7367, 0.2213, 0.7799], ["O", 0.5568, 0.5325, 0.4854], ["O", 0.5916, 0.4945, 0.6619], ["O", 0.8471, 0.2663, 0.4751], ["O", 0.6513, 0.3478, 0.5396], ["O", 0.9859, 0.6444, 0.8056], ["O", 0.4747, 0.9402, 0.4837], ["O", 0.8261, 0.0208, 0.6919], ["Dy", 0.205, 0.0285, 0.6171], ["O", 0.6099, 0.9821, 0.7675], ["O", 0.6395, 0.1332, 0.4571], ["O", 0.394, 0.588, 0.8787], ["O", 0.209, 0.9804, 0.8194], ["O", 0.082, 0.55, 0.8932], ["O", 0.0602, 0.2602, 0.947], ["Dy", 0.387, 0.4307, 0.6514], ["O", 0.4771, 0.5105, 0.7747], ["Dy", 0.1303, 0.5326, 0.5306], ["Dy", 0.844, 0.0868, 0.6169], ["O", 0.3649, 0.087, 0.5723], ["O", 0.8553, 0.2883, 0.6053], ["O", 0.034, 0.1337, 0.6407], ["Dy", 0.898, 0.5402, 0.9276], ["O", 0.1302, 0.8305, 0.893], ["Dy", 0.2878, 0.2036, 0.7149], ["O", 0.1025, 0.6555, 0.5812], ["O", 0.3978, 0.368, 0.4572], ["O", 0.8523, 0.7245, 0.6785], ["Dy", 0.7078, 0.8542, 0.6992], ["Dy", 0.9373, 0.6419, 0.7322], ["O", 0.7763, 0.4894, 0.7736], ["Dy", 0.746, 0.0457, 0.8179], ["Dy", 0.0382, 0.3347, 0.6333], ["Dy", 0.2395, 0.6705, 0.9199], ["O", 0.8955, 0.8845, 0.4619], ["O", 0.305, 0.4787, 0.9507], ["Dy", 0.641, 0.1406, 0.7106], ["O", 0.3544, 0.8857, 0.6262], ["Dy", 0.5653, 0.6678, 0.6286], ["O", 0.7841, 0.7783, 0.8676], ["O", 0.3379, 0.8354, 0.9699], ["Dy", 0.0368, 0.9921, 0.7037], ["Dy", 0.561, 0.7901, 0.8827], ["O", 0.887, 0.3983, 0.9794], ["Dy", 0.5308, 0.7097, 0.7701], ["Dy", 0.9295, 0.8657, 0.9018], ["Dy", 0.2921, 0.7386, 0.5831], ["Dy", 0.4409, 0.3969, 0.5292], ["Dy", 0.93, 0.1603, 0.9018], ["O", 0.7196, 0.6096, 0.5771], ["O", 0.5941, 0.9929, 0.8599], ["O", 0.4962, 0.7647, 0.5612], ["Hf", 0.2432, 0.9812, 0.8858], ["O", 0.9169, 0.1073, 0.5438], ["O", 0.6575, 0.8467, 0.6279], ["O", 0.1714, 0.9295, 0.5566], ["O", 0.0821, 0.056, 0.4757], ["Hf", 0.0806, 0.4989, 0.8334], ["O", 0.9148, 0.0154, 0.8534], ["Dy", 0.7013, 0.8194, 0.5573], ["O", 0.8864, 0.8662, 0.5767], ["O", 0.0701, 0.812, 0.7405], ["O", 0.3736, 0.1215, 0.8739], ["O", 0.6531, 0.1549, 0.6352], ["O", 0.2446, 0.0266, 0.691], ["O", 0.48, 0.291, 0.7045], ["O", 0.6972, 0.5086, 0.9488], ["O", 0.2317, 0.5864, 0.81], ["O", 0.3673, 0.6245, 0.6337], ["O", 0.3671, 0.8278, 0.7683], ["O", 0.9867, 0.4628, 0.7021], ["Dy", 0.3754, 0.8686, 0.6942], ["O", 0.606, 0.6581, 0.8323], ["Dy", 0.2465, 0.261, 0.9194], ["O", 0.0793, 0.882, 0.6456], ["Dy", 0.5232, 0.0124, 0.6109], ["O", 0.7048, 0.7275, 0.4915], ["O", 0.2369, 0.2283, 0.4958], ["O", 0.1235, 0.1392, 0.8782], ["O", 0.8604, 0.0124, 0.9446], ["O", 0.3777, 0.8596, 0.8668], ["Dy", 0.2993, 0.0224, 0.5113], ["Dy", 0.6709, 0.3477, 0.6189], ["Dy", 0.9972, 0.9311, 0.5244], ["O", 0.5236, 0.6952, 0.9431], ["O", 0.756, 0.7405, 0.7638], ["O", 0.9167, 0.7265, 0.952], ["O", 0.7526, 0.3106, 0.6978], ["O", 0.5398, 0.7314, 0.7013], ["O", 0.3323, 0.5681, 0.5333], ["Dy", 0.5049, 0.4874, 0.9286], ["O", 0.6709, 0.0179, 0.5607], ["O", 0.4681, 0.3662, 0.5962], ["Dy", 0.0262, 0.2461, 0.5104], ["O", 0.5287, 0.3758, 0.8621], ["Dy", 0.5583, 0.1649, 0.8987], ["Dy", 0.7447, 0.5175, 0.5169], ["Dy", 0.7231, 0.1686, 0.5208], ["O", 0.1265, 0.6144, 0.4615], ["O", 0.2392, 0.3658, 0.8473], ["O", 0.6244, 0.1178, 0.9669], ["O", 0.2248, 0.3223, 0.6625]]}, "structure_after_r2scan": {"lattice_angstrom": [[10.9, 0.0, 0.0], [0.0, 10.9, 0.0], [0.0, 0.0, 31.329]], "sites_fractional": [["Ga", 0.9988, 0.9854, 0.4303], ["Ga", 0.275, 0.2661, 0.4396], ["Ga", 0.9933, 0.5257, 0.4394], ["Ga", 0.2197, 0.7333, 0.4375], ["Ga", 0.5384, 0.0252, 0.443], ["Ga", 0.759, 0.2318, 0.4327], ["Ga", 0.4971, 0.4808, 0.4326], ["Ga", 0.7682, 0.7835, 0.4397], ["P", 0.1188, 0.3753, 0.3986], ["P", 0.3819, 0.1224, 0.3968], ["P", 0.1287, 0.8679, 0.389], ["P", 0.3776, 0.6279, 0.3953], ["P", 0.6375, 0.3715, 0.392], ["P", 0.8823, 0.1181, 0.3881], ["P", 0.629, 0.884, 0.3941], ["P", 0.8662, 0.6338, 0.3937], ["Ga", 0.0053, 0.2538, 0.3488], ["Ga", 0.2559, 0.0022, 0.3494], ["Ga", 0.9972, 0.7479, 0.3474], ["Ga", 0.2474, 0.4987, 0.3511], ["Ga", 0.501, 0.2486, 0.3496], ["Ga", 0.7503, 0.9989, 0.3467], ["Ga", 0.5015, 0.7528, 0.35], ["Ga", 0.7517, 0.5025, 0.3481], ["P", 0.125, 0.125, 0.3044], ["P", 0.375, 0.375, 0.3044], ["P", 0.125, 0.625, 0.3044], ["P", 0.375, 0.875, 0.3044], ["P", 0.625, 0.125, 0.3044], ["P", 0.875, 0.375, 0.3044], ["P", 0.625, 0.625, 0.3044], ["P", 0.875, 0.875, 0.3044], ["Ga", 0.0, 0.0, 0.2609], ["Ga", 0.25, 0.25, 0.2609], ["Ga", 0.0, 0.5, 0.2609], ["Ga", 0.25, 0.75, 0.2609], ["Ga", 0.5, 0.0, 0.2609], ["Ga", 0.75, 0.25, 0.2609], ["Ga", 0.5, 0.5, 0.2609], ["Ga", 0.75, 0.75, 0.2609], ["P", 0.125, 0.375, 0.2174], ["P", 0.375, 0.125, 0.2174], ["P", 0.125, 0.875, 0.2174], ["P", 0.375, 0.625, 0.2174], ["P", 0.625, 0.375, 0.2174], ["P", 0.875, 0.125, 0.2174], ["P", 0.625, 0.875, 0.2174], ["P", 0.875, 0.625, 0.2174], ["Ga", 0.0, 0.25, 0.174], ["Ga", 0.25, 0.0, 0.174], ["Ga", 0.0, 0.75, 0.174], ["Ga", 0.25, 0.5, 0.174], ["Ga", 0.5, 0.25, 0.174], ["Ga", 0.75, 0.0, 0.174], ["Ga", 0.5, 0.75, 0.174], ["Ga", 0.75, 0.5, 0.174], ["P", 0.125, 0.125, 0.1305], ["P", 0.375, 0.375, 0.1305], ["P", 0.125, 0.625, 0.1305], ["P", 0.375, 0.875, 0.1305], ["P", 0.625, 0.125, 0.1305], ["P", 0.875, 0.375, 0.1305], ["P", 0.625, 0.625, 0.1305], ["P", 0.875, 0.875, 0.1305], ["Ga", 0.9963, 0.0053, 0.0845], ["Ga", 0.2515, 0.2475, 0.0861], ["Ga", 0.9986, 0.4998, 0.088], ["Ga", 0.2454, 0.7546, 0.0854], ["Ga", 0.5039, 0.9967, 0.0844], ["Ga", 0.7494, 0.2496, 0.0865], ["Ga", 0.4981, 0.501, 0.0868], ["Ga", 0.7453, 0.7552, 0.0852], ["P", 0.1278, 0.3783, 0.0438], ["P", 0.3687, 0.1148, 0.0414], ["P", 0.1152, 0.878, 0.0397], ["P", 0.3775, 0.6289, 0.0434], ["P", 0.6117, 0.3634, 0.0429], ["P", 0.8765, 0.1399, 0.0392], ["P", 0.6292, 0.8801, 0.0351], ["P", 0.8632, 0.6159, 0.0465], ["Ga", 0.9863, 0.2917, 0.9965], ["Ga", 0.2608, 0.9802, 0.994], ["Ga", 0.0011, 0.7233, 0.0036], ["Ga", 0.2351, 0.5187, 0.0019], ["Ga", 0.5039, 0.2221, 0.9975], ["Ga", 0.7439, 0.034, 0.9916], ["Ga", 0.474, 0.7675, 0.9953], ["Ga", 0.7471, 0.477, 0.0025], ["O", 0.2758, 0.8085, 0.4858], ["Dy", 0.9159, 0.7367, 0.6135], ["O", 0.807, 0.4826, 0.857], ["O", 0.0795, 0.3604, 0.5633], ["O", 0.2253, 0.0661, 0.9448], ["Hf", 0.3739, 0.4833, 0.8297], ["Dy", 0.4574, 0.727, 0.4941], ["O", 0.7193, 0.2022, 0.868], ["O", 0.4378, 0.2823, 0.9464], ["O", 0.1343, 0.6409, 0.9799], ["Dy", 0.894, 0.3136, 0.7423], ["Dy", 0.6051, 0.4555, 0.7214], ["Hf", 0.7848, 0.6368, 0.8186], ["O", 0.4552, 0.0478, 0.6874], ["O", 0.9996, 0.3452, 0.8048], ["Dy", 0.1369, 0.1805, 0.8053], ["Dy", 0.6826, 0.358, 0.8257], ["O", 0.9252, 0.5161, 0.4945], ["Dy", 0.1588, 0.7879, 0.7937], ["O", 0.0287, 0.1562, 0.7459], ["Dy", 0.3995, 0.0013, 0.8086], ["O", 0.3198, 0.1609, 0.7752], ["O", 0.7121, 0.2087, 0.777], ["O", 0.5475, 0.5401, 0.4862], ["O", 0.5784, 0.5058, 0.656], ["O", 0.8634, 0.2698, 0.4773], ["O", 0.6476, 0.3758, 0.5428], ["O", 0.9751, 0.6322, 0.8012], ["O", 0.4827, 0.9415, 0.4901], ["O", 0.8, 0.0223, 0.6946], ["Dy", 0.1749, 0.0184, 0.617], ["O", 0.5846, 0.9476, 0.7686], ["O", 0.647, 0.1408, 0.4651], ["O", 0.3911, 0.5995, 0.8777], ["O", 0.1853, 0.9777, 0.8175], ["O", 0.0604, 0.5489, 0.8909], ["O", 0.0438, 0.2569, 0.9433], ["Dy", 0.3716, 0.4297, 0.6481], ["O", 0.4805, 0.5186, 0.7785], ["Dy", 0.1114, 0.533, 0.5298], ["Dy", 0.8296, 0.0679, 0.6175], ["O", 0.3361, 0.0853, 0.5747], ["O", 0.8318, 0.2706, 0.5987], ["O", 0.0116, 0.1361, 0.6433], ["Dy", 0.8645, 0.5575, 0.9204], ["O", 0.1112, 0.835, 0.8971], ["Dy", 0.3055, 0.1854, 0.7071], ["O", 0.0752, 0.6639, 0.5773], ["O", 0.3949, 0.3707, 0.4582], ["O", 0.8279, 0.7101, 0.6753], ["Dy", 0.7043, 0.8464, 0.6991], ["Dy", 0.9266, 0.633, 0.728], ["O", 0.7645, 0.4799, 0.7713], ["Dy", 0.7205, 0.0383, 0.8174], ["Dy", 0.0238, 0.3284, 0.6329], ["Dy", 0.2144, 0.6638, 0.9158], ["O", 0.8947, 0.8791, 0.4614], ["O", 0.2875, 0.4773, 0.947], ["Dy", 0.6294, 0.1483, 0.7097], ["O", 0.3366, 0.8815, 0.6272], ["Dy", 0.5483, 0.6845, 0.6273], ["O", 0.8193, 0.7211, 0.8738], ["O", 0.3502, 0.8563, 0.9695], ["Dy", 0.0111, 0.9897, 0.7036], ["Dy", 0.519, 0.7864, 0.8846], ["O", 0.8841, 0.4121, 0.9758], ["Dy", 0.5274, 0.7364, 0.7708], ["Dy", 0.9144, 0.8647, 0.9044], ["Dy", 0.275, 0.7359, 0.5815], ["Dy", 0.4357, 0.4024, 0.5291], ["Dy", 0.9073, 0.1621, 0.8985], ["O", 0.7258, 0.6509, 0.5788], ["O", 0.5713, 0.984, 0.8608], ["O", 0.4798, 0.7621, 0.5609], ["Hf", 0.2168, 0.9856, 0.8847], ["O", 0.9292, 0.0996, 0.5456], ["O", 0.6347, 0.8725, 0.629], ["O", 0.1659, 0.9139, 0.5562], ["O", 0.0859, 0.0423, 0.4774], ["Hf", 0.0735, 0.4935, 0.8313], ["O", 0.8849, 0.0062, 0.8533], ["Dy", 0.668, 0.853, 0.552], ["O", 0.8534, 0.879, 0.5721], ["O", 0.0518, 0.8025, 0.7365], ["O", 0.3538, 0.1201, 0.8716], ["O", 0.6396, 0.1532, 0.6398], ["O", 0.2081, 0.0141, 0.6894], ["O", 0.4688, 0.3139, 0.7027], ["O", 0.6807, 0.5063, 0.949], ["O", 0.2216, 0.5922, 0.8108], ["O", 0.3526, 0.6227, 0.6317], ["O", 0.3442, 0.828, 0.7674], ["O", 0.9717, 0.4505, 0.6976], ["Dy", 0.3546, 0.8766, 0.6951], ["O", 0.6062, 0.6878, 0.8325], ["Dy", 0.2293, 0.2637, 0.9161], ["O", 0.0153, 0.8932, 0.6392], ["Dy", 0.4979, 0.0328, 0.6129], ["O", 0.688, 0.7412, 0.4903], ["O", 0.2428, 0.2195, 0.4953], ["O", 0.1005, 0.1396, 0.8743], ["O", 0.8433, 0.0205, 0.9434], ["O", 0.3462, 0.8583, 0.8648], ["Dy", 0.2924, 0.016, 0.5116], ["Dy", 0.656, 0.3431, 0.6207], ["Dy", 0.9907, 0.9181, 0.5247], ["O", 0.512, 0.6895, 0.9451], ["O", 0.7502, 0.7293, 0.7605], ["O", 0.9061, 0.7302, 0.9556], ["O", 0.7308, 0.3203, 0.696], ["O", 0.5258, 0.7438, 0.7001], ["O", 0.3159, 0.5664, 0.5346], ["Dy", 0.4899, 0.4853, 0.9283], ["O", 0.6542, 0.0498, 0.5631], ["O", 0.4567, 0.3477, 0.596], ["Dy", 0.0382, 0.2292, 0.5102], ["O", 0.5058, 0.3763, 0.8628], ["Dy", 0.5389, 0.1586, 0.8993], ["Dy", 0.7349, 0.548, 0.5193], ["Dy", 0.7421, 0.2004, 0.5299], ["O", 0.1255, 0.6122, 0.461], ["O", 0.2278, 0.3701, 0.8457], ["O", 0.6124, 0.12, 0.9669], ["O", 0.2143, 0.3099, 0.6602]]}, "definitions": "The barrier for holes is the channel's valence edge less the insulator's, and that for electrons is the insulator's conduction edge less the channel's. By our own rule, the glass's valence edge passes over one filled level for every 20 anions, which in oxides usually puts it 0.2 to 0.7 eV under the highest, and with nitrogen can put it further. Its conduction edge passes over up to as many empty levels that are spread over fewer than ten atoms.", "run_times": ["r²SCAN and HSE06 on the channel's crystal in our DFT code (8 atoms): 15 s on 16 vCPUs (AMD EPYC).", "melt, quench and vibrations of the glass with PET-MAD, 6 runs (97 atoms): 1,335 to 1,439 s each on 4 vCPUs (AMD EPYC).", "r²SCAN relaxation of the glass in our DFT code, 6 runs (97 atoms): 155 to 1,156 s each on 16 vCPUs (AMD EPYC, Intel Xeon).", "levels of the glass in our DFT code, once with HSE06 and twice with dielectric-dependent PBE0, 6 runs (97 atoms): 269 to 826 s each on 16 vCPUs (AMD EPYC, Intel Xeon).", "melt and quench of the insulator on the channel with PET-MAD, 10 runs (212 atoms): 507 to 1,205 s each on 16 vCPUs (AMD EPYC, Intel Xeon).", "r²SCAN relaxation of the stack in our DFT code, 10 runs (212 atoms): 209 to 507 s each on 16 vCPUs (AMD EPYC, Intel Xeon)."]}